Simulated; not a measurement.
{"formula": "CuPd2F11", "space_group": "Ibam", "property": "orbital make-up of the electronic states", "method": {"name": "r²SCAN+rVV10, with Löwdin's projections of the states", "program": "our DFT code", "known_error": "In our tests on 61 crystals, our DFT code and VASP agreed within 0.05 eV on a centre and 1 point on a share nine times in ten, but another choice of orbitals often changes a share by 10 to 60% of itself, and typically moves a centre by 0.1 eV, or by 0.3 for an early metal's d and 0.7 for a metal's p."}, "notes": ["Our DFT code projects the states on free atoms' orbitals, made orthogonal by Löwdin's method, and our own script averages over energy, so counts and shares are approximate.", "A shell's centre is the mean energy of the middle 80% of its filled states, over all its element's atoms, and its marks are the means around their 10% and 90% points. Its count includes its share of the bonds, so a formally empty shell has one too.", "What a shell has below the lowest energy that is counted, as in the 2s bands of N, O and F, is left out, so its count can be short.", "Energies are from the Fermi level, and states are counted down to −12 eV. A shell may have gaps between its marks, so its centre is a mean and needn't be a level. Weight in a distant band can pull a mark far out, and the centre too.", "Densities of states are of both spins, and are converged to about 5%, except beside narrow peaks and in dips. Those at the Fermi level are averaged over about 0.1 eV, so beside a steep edge they take in its tail.", "The rest of the states lies in shells that aren't named, such as most elements' outer s, or in no orbital, as between the atoms. Most metals' empty p shells aren't projected on, so their neighbours' counts and shares take in part of that weight.", "The remaining notes are on the crystal's structure and ground state.", "Without a U, r²SCAN+rVV10 can turn an insulating oxide or halide with moments into a metal.", "r²SCAN+rVV10 can give a metal moments that are too large, or that the real one lacks, and can choose the wrong order."], "structure": {"cell": {"a": 7.634, "b": 10.672, "c": 10.271}, "sites": [["Cu", "4a", 0, 0, 0.25], ["Pd", "8j", 0.2276, 0.4104, 0], ["F", "4d", 0.5, 0, 0], ["F", "8j", 0.0614, 0.8274, 0], ["F", "16k", 0.1459, 0.3102, 0.1335], ["F", "16k", 0.178, 0.0261, 0.1309]], "relaxed_in": "r²SCAN+rVV10", "starting_structure": "a calculated one from the Alexandria database"}, "values": {"filled_shells": {"Cu 3d": {"electrons_per_atom": 9.1, "centre_eV": -2.01, "lower_mark_eV": -4.9, "upper_mark_eV": -0.9}, "Pd 4d": {"electrons_per_atom": 7.5, "centre_eV": -3.84, "lower_mark_eV": -6.4, "upper_mark_eV": -0.3}, "F 2p": {"electrons_per_atom": 5.5, "centre_eV": -2.83, "lower_mark_eV": -5.7, "upper_mark_eV": -0.7}}, "states_at_the_fermi_level_per_eV_per_atom": 0.72, "mean_states_per_eV_per_atom_in_ranges_from_the_fermi_level": {"−1.5 to 0 eV": 1.18, "−0.3 to 0 eV": 1.22, "0 to 0.3 eV": 0.21, "0 to 1.5 eV": 0.091}, "shares_at_the_fermi_level_percent": {"F 2p": 60, "Pd 4d": 32, "Cu 3d": 6, "the rest": 2}, "states_at_the_fermi_level_per_eV_per_atom_of_its_element": {"Cu 3d": 0.62, "Pd 4d": 1.62, "F 2p": 0.55}}, "ground_state": {"method": "r²SCAN+rVV10", "program": "our DFT code", "energy_above_hull_meV_per_atom": 137, "magnetic_order": "ferrimagnetic"}, "notes_on_the_results": {"notes": ["Within 1.5 eV of the Fermi level the density of states, per eV and atom and averaged over about 0.1 eV, is highest (2.02) at −1.45 eV. It stays above half of that from −1.78 to −1.02 eV, which reaches beyond those 1.5 eV. Unaveraged, it is under 0.002, as in a gap or a very light band, from about +0.17 to +1.32 eV.", "The remaining notes are on the crystal's structure and ground state.", "The ground state's Fermi level lies about 0.1 eV below a gap of about 1.2 eV, with 2 holes between them for every 28 atoms."]}, "run_times": {"this_property": ["Our DFT code, r²SCAN+rVV10 single point with density of states, 2 runs (28 atoms, 6×6×6 k-mesh, 11×11×11 k-mesh for the density of states, spin-polarised): 3.1 to 3.5 min each on 16 vCPUs (AMD EPYC)."]}}